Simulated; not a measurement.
{"formula": "Pb5(PO4)3Br", "space_group": "P6_3/m", "property": "Bader charges", "method": {"name": "r²SCAN, with Bader's analysis of the density", "program": "our DFT code", "known_error": "In our tests on over 100 crystals, our DFT code's and VASP's mean charges of an element differed by 0.01 e in the median, and by about 0.3 e at most, in perchlorates, where our DFT code's match a calculation with all the electrons."}, "notes": ["A Bader charge is not an oxidation state: in a salt it's usually smaller, and in an alloy it also counts how the atoms share the space.", "Our own script averages the atoms' charges, and gives any maximum of the density on a bond between two like atoms of a non-metal or metalloid to those atoms.", "The values leave out spin–orbit coupling.", "The remaining notes are on the crystal's structure and ground state.", "The gap in r²SCAN is typically 20 to 30% too narrow, by our tests.", "With spin–orbit coupling a gap in r²SCAN is usually too narrow, so it needn't be nearer the real one than the gap without."], "caution": "The crystal's structure or ground state is in some doubt; see the notes after the results.", "structure": {"cell": {"a": 10.145, "c": 7.323}, "sites": [["Pb", "4f", "1/3", "2/3", 0.0063], ["Pb", "6h", 0.265, 0.0129, 0.25], ["P", "6h", 0.4139, 0.3765, 0.25], ["O", "6h", 0.1345, 0.6465, 0.25], ["O", "6h", 0.5335, 0.1261, 0.25], ["O", "12i", 0.0919, 0.3643, 0.5798], ["Br", "2b", 0, 0, 0]], "relaxed_in": "r²SCAN", "starting_structure": "a calculated one from the Materials Cloud three-dimensional crystals database, as copied in the data set Massive Atomic Diversity"}, "values": {"mean_charges_e": {"Pb": 1.5, "P": 3.84, "O": -1.53, "Br": -0.65}, "mean_basin_volumes_Å3": {"Pb": 21.2, "P": 2.9, "O": 15.1, "Br": 29.7}}, "ground_state": {"method": "r²SCAN", "program": "our DFT code", "energy_above_hull_meV_per_atom": 0, "magnetic_order": "none"}, "notes_on_the_results": {"notes": ["The remaining notes are on the crystal's structure and ground state.", "The ground state's band edges weren't searched for again with spin–orbit coupling, so its gap with that may be too wide."]}, "run_times": {"this_property": ["Our DFT code, r²SCAN single point with Bader charges (42 atoms, 80 k-points): 38 s on 16 vCPUs (AMD EPYC)."]}}